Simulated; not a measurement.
{"formula": "TaV2C", "space_group": "Cmcm", "property": "surface energy and work function", "of": {"face": "(0 0 1)", "terminations": ["V, with V at 0.78 Å beneath it as cut", "TaC, with V at 1.34 Å beneath it as cut"]}, "method": {"name": "r²SCAN on a slab", "program": "dft", "known_error": "In our r²SCAN tests, work functions were 0.2 eV too low on average and up to 0.7 (37 faces of 16 crystals), and five elements' mean surface energies within 21% of measurement; compounds' are untested."}, "notes": ["The surface stress is rough: in our test on one face of a metal, it went from 0.8 to 1.9 N/m with the mesh and the thickness.", "The cut breaks 36.8 Ta–V (2.70 to 2.97 Å), 22.1 V–C (2.18 to 2.31 Å) and 7.4 V–V (2.68 Å) bonds per nm², for the two new faces together.", "The slab's two sides differ, so its energy and stress are their means, and any pair of numbers is in the order of the terminations.", "The slab is bare and stoichiometric. A learned potential (PET-OMat) chose its cut and starting positions, from which r²SCAN relaxed it, with its middle held. A reconstruction may have been missed, and no other thickness was tried.", "The values leave out spin–orbit coupling."], "values": {"mean_surface_energy_J_per_m2": 3.39, "work_function_eV": [4.01, 3.65], "mean_tensile_surface_stress_averaged_over_directions_N_per_m": 3.4, "outer_atoms_move_out_from_slab_middle_A": [{"V": -0.1}, {"Ta": -0.02, "C": -0.16}]}, "structure": {"cell": {"a": 3.077, "b": 8.836, "c": 6.934}, "sites": [["Ta", "4c", 0, 0.044, 0.25], ["V", "8f", 0, 0.3432, 0.0565], ["C", "4c", 0, 0.7577, 0.25]], "relaxed_in": "r²SCAN", "starting_structure": "a calculated one from the Alexandria database", "slab": {"atoms": 16, "thickness_A": 13.9, "surface_cell": {"a": 3.08, "b": 4.68, "gamma": 70.8}}}, "ground_state": {"method": "r²SCAN", "program": "dft", "energy_above_hull_meV_per_atom": 56, "magnetic_order": "none"}, "run_times": {"this_property": ["The learned potential PET-OMat, first guess at the structure, which DFT may not use (8 atoms): 11 s on 4 vCPUs (AMD EPYC).", "The learned potential PET-OMat, screening and relaxations of candidate slabs, 3 runs (at most 112 atoms): from 25 s (1 face) to 3.6 min (13 faces) on 16 vCPUs, summing to 4.8 min.", "r²SCAN relaxation in a fixed cell (24 atoms, 72 k-points, cell with vacuum, 5 steps): 40 s on 4 vCPUs (AMD EPYC 9R05).", "r²SCAN single point, 3 runs: from 59 s (8 atoms, 2,160 k-points) to 2.1 min (24 atoms, 144 k-points, cell with vacuum) on 4 vCPUs, summing to 4.5 min.", "r²SCAN relaxation in a fixed cell, 2 runs (cell with vacuum): 31 s (16 atoms, 144 k-points, 6 steps) and 44 s (56 atoms, 30 k-points, 5 steps) on 16 vCPUs (AMD EPYC).", "r²SCAN single point, 3 runs: from 15 s (8 atoms, 3,240 k-points) to 1.8 min (16 atoms, 324 k-points, cell with vacuum) on 16 vCPUs, summing to 2.7 min.", "Together these used 2.7 vCPU-hours.", "These runs were for 3 cuts of its faces together."]}}